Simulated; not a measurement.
{"formula": "RbCeCdS3", "space_group": "Cmcm", "property": "magnetic ordering temperature, exchange couplings and magnons", "method": {"name": "r²SCAN+rVV10 fit to collinear orders' energies, with a classical Monte Carlo", "program": "The DFT code and UppASD 6.0.2", "known_error": "Our tests had too few crystals with such spins to give its error."}, "notes": ["The couplings are from the energies of collinear orders, with the relaxed crystal held. 12 runs were made, in cells of up to 24 atoms. The k-meshes have 12 to 24 points.", "The Curie–Weiss temperature is much rougher than an ordering temperature, and can have the wrong sign where couplings compete.", "With the same couplings, quantum spins S would have mean-field and Curie–Weiss temperatures (S + 1)/S times as large as these classical ones.", "The remaining notes are on the crystal's structure and ground state.", "r²SCAN leaves the 4f electron of trivalent Ce at the Fermi level, which can make an insulator a metal. A partly filled 4f shell has several states in r²SCAN, and a calculation can end in one that is up to 0.1 eV per atom above the lowest.", "r²SCAN+rVV10 can choose the wrong magnetic order, or give one to a crystal that really has none."], "caution": "Some of these results are doubtful; see the notes after them.", "values": {"neel_temperature_K": null}, "structure": {"cell": {"a": 4.253, "b": 14.464, "c": 11.062}, "sites": [["Rb", "4c", 0, 0.2578, 0.25], ["Ce", "4a", 0, 0, 0], ["Cd", "4c", 0, 0.539, 0.25], ["S", "4c", 0, 0.9367, 0.25], ["S", "8f", 0, 0.374, 0.5564]], "relaxed_in": "r²SCAN+rVV10", "starting_structure": "a calculated one from the Open Quantum Materials Database"}, "ground_state": {"method": "r²SCAN+rVV10", "program": "dft", "energy_above_hull_meV_per_atom": 29, "magnetic_order": "antiferromagnetic"}, "notes_on_the_results": {"notes": ["Those differ slightly, which adds to the error of any difference between the runs, and can by itself fail a check.", "Because of the f moments of Ce, none of the figures below is given as a value.", "They are fitted to E = −Σ J e·e over pairs of unit vectors, so a positive J favours parallel spins. There are 4 couplings, out to 7.5 Å, which take in those of longer bonds. Of the couplings, 2 are too small to tell from none, and taken as none. The model lacks a coupling between spins two steps apart along a row of neighbours, at 8.5 Å, which no order in a merely doubled cell can show. The fit misses the energies by 0.01 meV per spin, where those energies span 0.93 meV per spin. The spins are Ce 1.0 μB, by the orders' net moments. Spin–orbit coupling is left out, and the functional describes the f moments of Ce badly, so what follows may be far from the truth.", "The chief couplings in meV, each with the first atom's number of such neighbours and how their spins lie: Ce–Ce −0.28 (2 at 4.25 Å, opposed), −0.19 (2 at 5.53 Å, opposed).", "All of one atom's couplings add up to: Ce +0.93 meV. In such a sum each counts as positive where it favours this order. In the model, parallel spins lie 0.93 meV per spin above this order, with the structure held.", "In the model this order is stable against every small turn, so no spiral, canting or other order lies lower. But the coupling that the model lacks, two steps along a row, can turn such an order into a spiral, and usually lowers the ordering temperature. So a spiral isn't ruled out for the crystal.", "In a classical Monte Carlo (UppASD) it orders at 1.5 K, against 3.6 K in mean field. In one direction its order has next to no stiffness, since its layers or chains are hardly coupled or since couplings cancel, and a lone layer or chain of such spins never quite orders. So the Monte Carlo's figure is only an estimate: the temperature at which the order spreads across the finite sample that was simulated, or across one of its layers. Whether and where the real crystal orders would depend on its anisotropy and on quantum fluctuations, which are left out. The Curie–Weiss temperature is −3.6 K for these classical spins.", "Magnons, by UppASD's linear spin-wave theory without anisotropy: their band is 1.9 meV wide, and long waves travel at 0.99 km/s in the fastest direction. The long waves' speed in the slowest direction couldn't be settled.", "The remaining notes are on the crystal's structure and ground state.", "Beside the open 4f shell of trivalent Ce, the gap in r²SCAN+rVV10 usually opens at the 4f levels, and one of this size was typically a third of HSE06's in our tests."]}, "run_times": {"this_property": ["r²SCAN+rVV10 single point, 5 runs (24 atoms, spin-polarised): from 15 s (12 k-points) to 25 s (15 k-points) on 16 vCPUs (Intel Xeon), summing to 95 s.", "r²SCAN+rVV10 single point, 5 runs (spin-polarised): from 50 s (12 atoms, 24 k-points) to 2.0 min (24 atoms, 12 k-points) on 4 vCPUs (AMD EPYC), summing to 6.3 min.", "r²SCAN+rVV10 single point, 2 runs (24 atoms, 24 k-points, spin-polarised): 70 s to 1.7 min each on 16 vCPUs (Intel Xeon).", "UppASD, classical Heisenberg Monte Carlo temperature scan with the model's ground state and spin waves (4 spins and 8 couplings per cell, supercells of some thousands of spins): 40 s on 16 vCPUs (Intel Xeon).", "Together these used 1.8 vCPU-hours."]}}